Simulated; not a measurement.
{"formula": "C16H19OP", "space_group": "Pc", "property": "band gap under pressure", "method": {"name": "r²SCAN+rVV10, from cells of slightly less and more volume with the shape and atoms relaxed, at 0 K", "program": "dft", "known_error": "In our tests of r²SCAN on nine mostly stiff crystals without moments, the gap's dE/d ln V was on average 1.0 eV from the measured one and its dE/dP 7 meV per GPa, though a soft crystal's error per GPa can be many times that."}, "notes": ["Its molecules, chains or layers are only weakly bound to one another, so the modulus, and any slope per GPa, is rough.", "The remaining notes are on the crystal's structure and ground state.", "In a crystal of molecules, the gap in r²SCAN+rVV10 was typically 35 to 45% narrower than by G₀W₀ in our tests."], "caution": "Some of these results are doubtful; see the notes after them.", "structure": {"cell": {"a": 7.93, "b": 5.897, "c": 15.984, "beta": 116.26}, "sites": [["C", "2a", 0, 0.004, 0], ["C", "2a", 0.0226, 0.4172, 0.7331], ["C", "2a", 0.0463, 0.3267, 0.233], ["C", "2a", 0.0991, 0.3875, 0.9946], ["C", "2a", 0.1742, 0.0425, 0.5737], ["C", "2a", 0.2716, 0.3436, 0.0701], ["C", "2a", 0.3116, 0.126, 0.1086], ["C", "2a", 0.459, 0.0219, 0.4338], ["C", "2a", 0.4717, 0.03, 0.8521], ["C", "2a", 0.5123, 0.2356, 0.474], ["C", "2a", 0.533, 0.1331, 0.3084], ["C", "2a", 0.5727, 0.3989, 0.4304], ["C", "2a", 0.5807, 0.3499, 0.347], ["C", "2a", 0.7051, 0.2283, 0.1847], ["C", "2a", 0.9085, 0.1944, 0.2574], ["C", "2a", 0.9638, 0.2178, 0.959], ["H", "2a", 0.0304, 0.2707, 0.1646], ["H", "2a", 0.0399, 0.3583, 0.8013], ["H", "2a", 0.0713, 0.4456, 0.4629], ["H", "2a", 0.128, 0.3308, 0.7181], ["H", "2a", 0.1891, 0.2816, 0.2831], ["H", "2a", 0.2055, 0.2104, 0.6042], ["H", "2a", 0.3745, 0.4785, 0.0984], ["H", "2a", 0.4072, 0.1043, 0.9661], ["H", "2a", 0.4336, 0.1973, 0.8214], ["H", "2a", 0.5087, 0.2725, 0.5397], ["H", "2a", 0.6149, 0.4349, 0.9618], ["H", "2a", 0.6229, 0.4802, 0.312], ["H", "2a", 0.6618, 0.4053, 0.183], ["H", "2a", 0.6913, 0.187, 0.115], ["H", "2a", 0.831, 0.2504, 0.8988], ["H", "2a", 0.8843, 0.3605, 0.6814], ["H", "2a", 0.9235, 0.2476, 0.326], ["H", "2a", 0.8929, 0.1267, 0.4738], ["H", "2a", 0.9434, 0.014, 0.2631], ["P", "2a", 0.5381, 0.0484, 0.201], ["O", "2a", 0.5718, 0.2014, 0.7007]], "relaxed_in": "r²SCAN+rVV10", "starting_structure": "a measured one from the Crystallography Open Database"}, "values": {"gap_slope_with_pressure_meV_per_GPa": -72.0, "gap_slope_with_log_volume_eV": 0.9, "least_direct_gap_slope_with_log_volume_eV": 0.69, "hydrostatic_bulk_modulus_GPa": 12.4}, "ground_state": {"method": "r²SCAN+rVV10", "program": "dft", "energy_above_hull_meV_per_atom": 111, "band_gap_eV": 4.19, "magnetic_order": "none"}, "notes_on_the_results": {"notes": ["With 2% less and more volume (steps of 0.02 in ln V), and the shape and atoms relaxed, the pressure changes by +0.27 and −0.23 GPa, which is a bulk modulus of 12.4 GPa. Each 1% of volume changes a by 0.37%, b by 0.30% and c by 0.33%, and the angles too.", "The r²SCAN+rVV10 gap changes by −18 meV when squeezed and by +17 meV when stretched, so dE/d ln V is 0.90 eV and dE/dP is −72.0 meV per GPa.", "The least direct gap changes by −14 meV when squeezed and by +13 meV when stretched, so its dE/d ln V is 0.69 eV and its dE/dP is −55.3 meV per GPa.", "A slope of under 1 eV in the volume is within the method's error, so even its sign is unsure.", "The remaining notes are on the crystal's structure and ground state.", "Its volume ends 5% smaller than in the measured structure from which it began. The calculation leaves out thermal and zero-point expansion."]}, "run_times": {"this_property": ["r²SCAN+rVV10 relaxation in a fixed cell, 9 runs (74 atoms, 60 k-points): from 46 s (1 step) to 2.6 min (7 steps) on 16 vCPUs (Intel Xeon), summing to 16 min.", "r²SCAN+rVV10 single point with band energies, 3 runs (74 atoms, 18 k-points, bands at 28 k-points): 31 to 45 s each on 16 vCPUs (Intel Xeon), summing to 1.8 min.", "Together these used 4.7 vCPU-hours."]}}